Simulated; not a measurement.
{"formula": "AgAl5", "space_group": "P-3m1", "property": "plasma frequency and Fermi velocity", "method": {"name": "r²SCAN", "program": "The DFT code and BoltzTraP2 26.3.1", "known_error": "In our tests on 28 metals, its plasma frequencies missed the measured ones by 13% in the median and were mostly too high, most of all in the magnets Fe and FeSn, at 1.7 and 2.6 times the measured."}, "notes": ["BoltzTraP2 interpolated the bands from 5443 irreducible k-points. The sums over the Fermi surface are at 300 K, without spin–orbit coupling. The plasma frequency is Drude's, unscreened. All electrons are taken to have one mean free path λ, which isn't calculated. Correlations that make electrons heavier are left out."], "structure": {"cell": {"a": 2.865, "c": 13.634}, "sites": [["Ag", "1a", 0, 0, 0], ["Al", "1b", 0, 0, 0.5], ["Al", "2d", "1/3", "2/3", 0.1669], ["Al", "2d", "1/3", "2/3", 0.6672]], "relaxed_in": "r²SCAN", "starting_structure": "a calculated one from the Alexandria database"}, "values": {"plasma_frequency_eV": 8.63, "rms_fermi_velocity_1e5_m_per_s": 11.3, "resistivity_times_mean_free_path_1e-16_ohm_m2": 8.04, "lowest_plasma_frequency_eV": 7.66, "highest_plasma_frequency_eV": 9.08, "resistivity_times_mean_free_path_along_best_axis_1e-16_ohm_m2": 7.38, "resistivity_times_mean_free_path_along_worst_axis_1e-16_ohm_m2": 9.8}, "ground_state": {"method": "r²SCAN", "program": "dft", "energy_above_hull_meV_per_atom": 15, "magnetic_order": "none"}, "notes_on_the_results": {"notes": ["The plasma frequency is 9.08 eV in the ab plane and 7.66 along c, with a root mean square of 8.63.", "The resistivity times λ is 7.38 × 10⁻¹⁶ Ω m² in the ab plane and 9.80 along c, with a harmonic mean of 8.04."]}, "run_times": {"this_property": ["r²SCAN single point with band energies, 6 runs (6 atoms, 576 k-points): from 7 s (bands at 101 k-points) to 12 s (bands at 320 k-points) on 4 vCPUs (AMD EPYC), summing to 58 s.", "r²SCAN single point with band energies, 5 runs (6 atoms, 576 k-points): from 7 s (bands at 663 k-points) to 10 s (bands at 1,814 k-points) on 16 vCPUs (AMD EPYC), summing to 42 s.", "BoltzTraP2, band interpolation and Boltzmann transport, 4 runs (6 atoms): from 10 s (6 bands, 101 irreducible k-points) to 22 s (6 bands, 1,661 irreducible k-points) on 4 vCPUs (AMD EPYC), summing to 52 s.", "BoltzTraP2, band interpolation and Boltzmann transport (6 atoms, 6 bands, 5,443 irreducible k-points): 2.0 min on 32 vCPUs (AMD EPYC).", "Together these used 83 vCPU-minutes."]}}